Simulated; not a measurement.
{"formula": "RhZn2Ge", "space_group": "P6_3/mmc", "property": "Bader charges", "method": {"name": "r²SCAN, with Bader's analysis of the density", "program": "our DFT code", "known_error": "In our tests on over 100 crystals, our DFT code's and VASP's mean charges of an element differed by 0.01 e in the median, and by about 0.3 e at most, in perchlorates, where our DFT code's match a calculation with all the electrons."}, "notes": ["A Bader charge is not an oxidation state: in a salt it's usually smaller, and in an alloy it also counts how the atoms share the space.", "Our own script averages the atoms' charges, and gives any maximum of the density on a bond between two like atoms of a non-metal or metalloid to those atoms.", "Electrons between the atoms, as in an electride, count as an atom's unless the density has a maximum there."], "structure": {"cell": {"a": 4.133, "c": 8.2}, "sites": [["Rh", "2c", "1/3", "2/3", 0.25], ["Zn", "4f", "1/3", "2/3", 0.5712], ["Ge", "2b", 0, 0, 0.25]], "relaxed_in": "r²SCAN", "starting_structure": "a calculated one from the Alexandria database"}, "values": {"mean_charges_e": {"Rh": -0.93, "Zn": 0.37, "Ge": 0.18}, "mean_basin_volumes_Å3": {"Rh": 18.1, "Zn": 13.2, "Ge": 16.1}}, "ground_state": {"method": "r²SCAN", "program": "our DFT code", "energy_above_hull_meV_per_atom": 28, "magnetic_order": "none"}, "run_times": {"this_property": ["Our DFT code, r²SCAN single point with Bader charges (8 atoms, 864 k-points): 20 s on 4 vCPUs (AMD EPYC)."]}}